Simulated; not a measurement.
{"formula": "Rb3UNp2S6", "space_group": "C2/m", "property": "magnetic ground state among collinear orders", "method": {"name": "r²SCAN+rVV10", "program": "dft", "known_error": "On compounds of Ce, Yb and the actinides in our tests, it told rightly whether a magnet has a net moment or is an antiferromagnet in 29 of 41, and gave moments to 30 of 43 that have no magnetic order."}, "notes": ["The moments are spins alone, and a site's is that within a sphere whose radius is about 0.4 of its atom's shortest bond.", "A label such as S1 counts that element's sites, in the structure's order.", "The values with spin–orbit coupling rest on a further run, with no atom moved and the spins started along c. All the others leave it out. A small change in an actinide's spin doesn't show that the coupling matters little.", "A partly filled 5f shell has several states in r²SCAN, and a calculation can end in one that is up to 0.1 eV per atom above the lowest, with another gap and another ranking of the magnetic orders.", "The moments on uranium and neptunium are the spins alone, without the orbital moment, which opposes the spin and is usually as large or larger. The real moments on uranium and neptunium, and their order, may be quite different, or they may vanish.", "r²SCAN puts the filled 5f levels of uranium and neptunium too high and the empty ones too low, so the real gap may be much wider than r²SCAN's.", "With spin–orbit coupling a gap in r²SCAN+rVV10 is usually too narrow, so it needn't be nearer the real one than the gap without."], "caution": "Some of these results are doubtful; see the notes after them.", "structure": {"cell": {"a": 7.199, "b": 12.478, "c": 8, "beta": 107.46}, "sites": [["Rb", "2a", 0, 0, 0], ["Rb", "4g", 0, 0.3326, 0], ["U", "2d", 0, 0.5, 0.5], ["Np", "4h", 0, 0.1665, 0.5], ["S", "4i", 0.2339, 0, 0.6981], ["S", "8j", 0.232, 0.3338, 0.698]], "relaxed_in": "r²SCAN+rVV10", "starting_structure": "a calculated one from the Alexandria database"}, "values": {"magnetic_order": "ferromagnetic", "kind_of_order_is_decided_in_this_method": false, "net_moment_μB_per_formula_unit": 11.0, "magnetisation_T": 0.37, "site_moments_μB": {"U": 2.53, "Np": 3.69, "S1": -0.04, "S2": -0.03}, "with_spin_orbit": {"sizes_of_spin_moments_μB": {"U": 2.38, "Np": 3.54}, "net_spin_moment_μB_per_formula_unit": 10.64}, "without_it_on_the_same_k_points": {"sizes_of_spin_moments_μB": {"U": 2.53, "Np": 3.69}, "net_spin_moment_μB_per_formula_unit": 11.0}, "list_of_orders_from_another_structure_or_filling": [{"order": "spins opposed in half of the Np–U pairs at 4.14 Å, 1/3 of the Np–Np pairs at 4.15 Å and half of the Np–U pairs at 7.98 Å", "energy_meV_per_magnetic_atom": -110}, {"order": "spins opposed in none of the Np–U pairs at 4.14 Å, 2/3 of the Np–Np pairs at 4.15 Å and all of the Np–U pairs at 7.98 Å", "energy_meV_per_magnetic_atom": -104}, {"order": "spins opposed in half of the Np–U pairs at 4.14 Å, 2/3 of the Np–Np pairs at 4.15 Å and half of the Np–U pairs at 7.98 Å", "energy_meV_per_magnetic_atom": -104}, {"order": "spins opposed in all of the Np–U pairs at 4.14 Å, 2/3 of the Np–Np pairs at 4.15 Å and all of the Np–U pairs at 7.98 Å", "energy_meV_per_magnetic_atom": -98}, {"order": "parallel spins", "energy_meV_per_magnetic_atom": 0}, {"order": "Np opposed to U (spins opposed in all of the Np–U pairs at 4.14 Å, none of the Np–Np pairs at 4.15 Å and all of the Np–U pairs at 7.98 Å)", "energy_meV_per_magnetic_atom": 40}]}, "ground_state": {"method": "r²SCAN+rVV10", "program": "dft", "energy_above_hull_meV_per_atom": 0}, "notes_on_the_results": {"notes": ["Opposed spins lay about as low or lower in the rougher runs, and that order may not have been relaxed in the structure by which parallel spins then gained, so the kind of order isn't decided.", "By their coarse meshes of k-points, the list's energies can be several meV off.", "This is the lowest state found from 13 collinear starts. The list's distances and energies, per U or Np atom, are from rougher runs with fewer k-points, on the structure to which parallel spins first relaxed. With the two compared states relaxed and with the full k-points, the best other state lies 16.2 meV per U or Np atom higher. The list leaves out further states, from −103 up.", "Parallel spins gain 130 meV per U or Np atom by a distortion that changes the crystal's symmetry, to which an opposed order led. Much of that gain may come from another filling of the f orbitals, and not from the atoms' moves.", "A distortion to a lower symmetry shifts atoms by up to 0.01 Å, which is averaged out in the structure that is given.", "Another order, which lay 1.4 meV per U or Np atom above parallel spins in the rougher runs, has no final run on this state's structure. So their lead may be smaller.", "The list is from before parallel spins gained 130 meV per U or Np atom, so its differences hold much of that gain, and aren't couplings of the spins."]}}